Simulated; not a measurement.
{"formula": "CsCuPaTe4", "space_group": "P2_1/m", "property": "Bader charges", "method": {"name": "r²SCAN+rVV10, with Bader's analysis of the density", "program": "our DFT code", "known_error": "In our tests on over 100 crystals, our DFT code's and VASP's mean charges of an element differed by 0.01 e in the median, and by about 0.3 e at most, in perchlorates, where our DFT code's match a calculation with all the electrons."}, "notes": ["Sites are numbered by element in the order of the structure's list, and are given only where an element's atoms differ by 0.05 e or more.", "A Bader charge is not an oxidation state: in a salt it's usually smaller, and in an alloy it also counts how the atoms share the space.", "Our own script averages the atoms' charges, and gives any maximum of the density on a bond between two like atoms of a non-metal or metalloid to those atoms.", "Electrons between the atoms, as in an electride, count as an atom's unless the density has a maximum there.", "The values leave out spin–orbit coupling.", "The remaining notes are on the crystal's structure and ground state.", "Few compounds of Pa have been made, so a missing competing phase is likelier than usual.", "DFT can miss strong correlation in the 5f bands of protactinium, so the real states at the Fermi level may be quite different."], "structure": {"cell": {"a": 7.399, "b": 6.329, "c": 10.371, "beta": 108.27}, "sites": [["Cs", "2e", 0.2031, 0.25, 0.0443], ["Cu", "2e", 0.7257, 0.25, 0.6611], ["Pa", "2e", 0.2736, 0.25, 0.5587], ["Te", "2e", 0.5515, 0.25, 0.8351], ["Te", "2e", 0.5661, 0.25, 0.4069], ["Te", "4f", 0.0132, 0.5058, 0.6924]], "relaxed_in": "r²SCAN+rVV10", "starting_structure": "a calculated one from the Alexandria database"}, "values": {"mean_charges_e": {"Cs": 0.76, "Cu": 0.13, "Pa": 1.86, "Te": -0.69}, "charges_of_unlike_sites_e": {"Te1": -0.81, "Te2": -0.75, "Te3": -0.6}, "mean_basin_volumes_Å3": {"Cs": 37.4, "Cu": 15.2, "Pa": 21.9, "Te": 39.0}}, "ground_state": {"method": "r²SCAN+rVV10", "program": "our DFT code", "energy_above_hull_meV_per_atom": 11, "magnetic_order": "none"}, "notes_on_the_results": {"notes": ["The remaining notes are on the crystal's structure and ground state.", "Spin–orbit coupling takes the ground state's density of states at the Fermi level from 0.17 to 0.25 per eV per atom."]}, "run_times": {"this_property": ["Our DFT code, r²SCAN+rVV10 single point with Bader charges (14 atoms, 192 k-points): 46 s on 16 vCPUs (Intel Xeon)."]}}